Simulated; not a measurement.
{"formula": "OsAs2", "space_group": "Pnnm", "property": "relaxed structure and ground state", "method": {"name": "vdW-DF-cx", "program": "VASP 6.6.1", "in_general": "The crystal is relaxed with density functional theory in VASP, a plane-wave PAW code, using vdW-DF-cx, a nonlocal van der Waals functional, with spin. DFT starts from a learned potential's guess (PET-MAD or PET-OMat) where that lies near the starting structure, and from the starting structure too where the guess goes far. A few collinear magnetic orders are tried wherever a moment survives, and the relaxation keeps the starting symmetry unless such an order lowers it. All this is at 0 K, for perfectly ordered crystals, without zero-point energy, spin–orbit coupling or a Hubbard U. VASP gives the energies, forces and stresses, and our own optimiser moves the atoms and the cell, with the stress corrected for the finite cutoff."}, "structure": {"cell": {"a": 5.433, "b": 6.204, "c": 3.017}, "sites": [["Os", "2a", 0, 0, 0], ["As", "4g", 0.1703, 0.3652, 0]], "relaxed_in": "vdW-DF-cx", "starting_structure": "a measured one from the Crystallography Open Database", "before_relaxation": {"space_group": "Pnnm", "cell": {"a": 5.412, "b": 6.19, "c": 3.013}, "sites": [["Os", "2a", 0, 0, 0], ["As", "4g", 0.1701, 0.3671, 0]]}}, "values": {"volume_Å3_per_atom": 16.95, "density_g_per_cm3": 11.11, "formation_energy_eV_per_atom": -0.218, "band_gap_eV": 0.64, "least_direct_gap_eV": 0.91, "magnetic_order": "none"}, "measured": ["Measured at an unlisted temperature: a = 5.412 Å, b = 6.190 Å and c = 3.013 Å (Acta Chemica Scandinavica A 31, 253, 1977; COD 9009917). The relaxed volume is 0.8% larger. In the measured cell, the relaxed fractional coordinates put every atom within 0.02 Å of its measured place."], "notes_on_the_results": {"notes": ["Relaxed OsAs₂: space group Pnnm, 6 atoms in the primitive cell, 16.95 Å³ per atom, 11.11 g/cm³", "Neighbours: Os has 6 As (2 at 2.45 and 4 at 2.49 Å) and 2 Os at 3.02 Å [OsAs₆ octahedron, angles 75 to 105°]. As has 3 Os (1 at 2.45 and 2 at 2.49 Å) and 1 As at 2.49 Å.", "Formation energy: −0.218 eV per atom, from hcp Os (space group P6_3/mmc) and grey As (space group R-3m).", "Magnetism: no moments survive from a start with parallel spins.", "Band gap (vdW-DF-cx): 0.64 eV, indirect, from a point near k = (0, 0.39, 0.19) to a point near k = (0.49, 0.5, 0.28). The least direct gap is 0.91 eV, at a point near k = (0.03, 0.26, 0.23). Here k is in the reciprocal axes of the conventional cell."]}, "run_times": {"this_calculation": ["The learned potential PET-MAD, first guess at the structure, which DFT may not use (6 atoms): 12 s on 4 vCPUs (AMD EPYC).", "VASP, vdW-DF-cx single point, 3 runs (6 atoms): from 38 s (54 k-points, spin-polarised, light settings) to 49 s (200 k-points) on 16 vCPUs, summing to 2.1 min.", "The learned potential PET-OMat, finite-difference Hessian to precondition DFT's relaxation (6 atoms): 9 s on 4 vCPUs (AMD EPYC).", "VASP, vdW-DF-cx relaxation (6 atoms, 90 k-points, 5 steps): 2.1 min on 16 vCPUs (AMD EPYC).", "VASP, vdW-DF-cx single point with band energies (6 atoms, 200 k-points, bands at 336 k-points): 2.0 min on 16 vCPUs (AMD EPYC).", "Together these used 1.7 vCPU-hours."]}}